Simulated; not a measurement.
{"formula": "Gd3Ga5O12", "space_group": "Ia-3d", "property": "vacancy", "of": {"defect": "Ga vacancy", "site": ["Ga", "24d", 0.375, 0, 0.25], "charge": 0}, "method": {"name": "r²SCAN supercell, relaxed in a fixed cell", "program": "dft", "known_error": "In 25 pure metals the vacancy's energy was 0.3 eV from the measured one on average and up to 1.1 eV off, and five vacancies other than O's in compounds with a gap were 0.2 to 1.1 eV too low; no alloy or metallic compound was checked, and of magnetic compounds only two oxides, whose O vacancies were 0.3 and 0.9 eV too high."}, "notes": ["It is in an antiferromagnetic supercell of 80 atoms that repeats every 10.7 Å.", "In the compound the chemical potential of Ga is at most its element's, and wherever it is lower, the vacancy costs less by as much.", "Only the neutral defect was calculated, though in a crystal with a gap a charged one may cost less.", "An element's sites are numbered in the order in which the structure lists them.", "The remaining notes are on the crystal's structure and ground state.", "The gap in r²SCAN is typically 20 to 30% too narrow, by our tests.", "r²SCAN can choose the wrong magnetic order, or give one to a crystal that really has none."], "caution": "Some of these results are doubtful; see the notes after them.", "values": {"formation_energy_with_its_atom_put_in_its_element_eV": 8.82, "the_same_with_no_atom_moved_eV": 9.97, "element_as": "α-Ga (space group Cmce)", "change_of_net_moment_muB": 1.0}, "structure": {"cell": {"a": 12.376}, "sites": [["Gd", "24c", 0.125, 0, 0.25], ["Ga", "16a", 0, 0, 0], ["Ga", "24d", 0.375, 0, 0.25], ["O", "96h", 0.0286, 0.0539, 0.6493]], "relaxed_in": "r²SCAN", "starting_structure": "a measured one from the Crystallography Open Database"}, "ground_state": {"method": "r²SCAN", "program": "dft", "energy_above_hull_meV_per_atom": 0, "magnetic_order": "antiferromagnetic", "kind_of_order_is_decided_in_this_method": false}, "notes_on_the_results": {"notes": ["Of the sites that DFT relaxed, the cheapest is Ga2.", "Relaxing moves the nearest atoms: 4 O by between 1.04 Å inwards and 0.29 Å outwards. That counts only the distance from the site, and the whole move is up to 1.49 Å. The distances that shorten by 0.4 Å or more, to under 3.6 Å, are 1 O–O from 2.83 to 1.34 Å, 1 Gd–O from 4.70 to 3.57 Å, 1 Ga–O from 4.41 to 3.29 Å, 1 O–O from 3.11 to 2.64 Å, 1 O–O from 3.60 to 3.12 Å, 1 O–O from 4.17 to 3.35 Å and 1 more, which may include new bonds.", "The crystal's gap in r²SCAN is 4.05 eV, and the vacancy leaves 6.0 electrons in it, about 0.6 eV above the valence band (from 0.3 to 1.0 eV in this cell), and 1.0 empty states in it, about 1.9 eV above the valence band. Further filled levels lie up to about 0.3 eV above the valence band.", "Many real oxides, nitrides and halides trap a hole on one or two anions beside a cation's vacancy, and a functional without exact exchange tends to spread it. So such a vacancy's empty levels may lie much deeper in the gap, and nothing here shows that it is a shallow acceptor.", "A learned potential (PET-OMat) gave DFT its first guesses. It also pushed the atoms around this vacancy to look for other minima, and the lowest that it reached in that way led DFT to the form that counts. Such a search can miss a still lower one. Six further starting structures for DFT, on three of the sites, had a new bond between two of the vacancy's anions. Those gave no clearly lower form. Also relaxed: another Ga2 from a pushed guess, at the same energy (its largest move is O's 1.30 Å, its shortest new contact is O–O at 1.32 Å and its highest filled level lies about 0.9 eV above the valence band); a third Ga2 from a pushed guess, at the same energy (its largest move is O's 1.30 Å, its shortest new contact is O–O at 1.32 Å and its highest filled level lies about 0.9 eV above the valence band); Ga2 from a starting structure with bonded anions, 0.03 eV higher (its largest move is O's 0.80 Å, its shortest new contact is O–O at 1.33 Å and its highest filled level lies about 1.1 eV above the valence band); a third Ga2 from a starting structure with bonded anions, 0.03 eV higher; Ga2 from its first guess, 0.75 eV higher; another Ga2 from its first guess, 0.82 eV higher; a third Ga2 from its first guess, 0.84 eV higher; Ga1, 2.08 eV higher; another Ga1, 2.09 eV higher.", "The remaining notes are on the crystal's structure and ground state.", "The magnetic order is undecided, since the lowest states are too close to rank with confidence.", "The gap depends on the order: in r²SCAN and on the same k-points, another state, with a net moment of 7.0 μB per formula unit, has a gap that is 0.07 eV narrower."]}, "run_times": {"this_property": ["The learned potential PET-OMat, relaxations of a supercell with a vacancy (79 atoms, 5 defect positions): 95 s on 16 vCPUs (AMD EPYC).", "r²SCAN relaxation in a fixed cell, 15 runs (2×2×2 k-mesh, spin-polarised): from 55 s (79 atoms, 6 steps) to 4.8 min (79 atoms, 11 steps) on 16 vCPUs (AMD EPYC), summing to 39 min.", "r²SCAN single point, 14 runs (spin-polarised): from 30 s (80 atoms, 2×2×2 k-mesh) to 3.3 min (79 atoms, 3×3×3 k-mesh) on 16 vCPUs (AMD EPYC), summing to 22 min.", "Together these used 17 vCPU-hours.", "Its runs, timed or not, include those on the perfect crystal, but not any shared ones behind its element's energy."]}}